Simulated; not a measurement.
{"material": "amorphous SiO₂/largely crystalline HfO₂ with an oxide layer of 75% Dy and 25% Sm", "family": "dipole layers between amorphous silica and largely crystalline hafnia", "design": {"dopant": "Dy", "codopant": "Sm", "share": 25}, "added_cations_1e14_per_cm2": {"Dy": 5.44, "Sm": 1.81}, "method": "Learned potentials made this structure. NEP89 quenched the two films, and PET-MAD relaxed them, and then, with every mass set to 25 u, melted the middle of the stack at 5000 K, held it at 3200 K for 4.5 ps, cooled it to 1400 K in 9 ps and then to 100 K, and relaxed it. r²SCAN in our DFT code at 500 eV (PAW, Γ point, dipole correction) then relaxed it for up to 12 steps, towards 0.12 eV/Å. Atoms tagged 0 stayed where the potentials put them, and those tagged 2 moved as one body. The undoped stacks' and crystalline oxides' values were calculated beforehand in our DFT code, with the same PAW files. A threshold shift is the vacuum step of a blank, which is the same stack with a layer of HfO₂, less this stack's. The learned potential is poor for open 4f shells, so it melted Y in place of Dy, and only the DFT relaxation tells the two apart. There Dy is trivalent, with its 4f electrons held in the core, so their levels are left out of the gap. The learned potential is poor for open 4f shells, so it melted Y in place of Sm, and only the DFT relaxation tells the two apart. There Sm is trivalent, with its 4f electrons held in the core, so their levels are left out of the gap.", "check_against_measurements": "This method missed its check: for six elements, differences between mean shifts were 0.32 V off, where 0.25 was allowed and predicting no change gives 0.44. That supports a large change's direction, and not its size. The other quantities are unchecked. Measured with Dy alone, in other stacks: about −0.25 V from a 1 nm cap, of which an unknown share reached the interface (Van Elshocht et al., Journal of Vacuum Science and Technology B 27, 209, 2009). No measured shift was compared for Sm.", "limits": "There is no silicon channel, gate metal or fixed charge, and the layer was put at the interface by hand. The potentials have no explicit long-range electrostatics. PET-MAD's energies favour large dipoles more than r²SCAN's do, so it probably exaggerates differences between layers. The slab's free faces can set its gap. The melt's height is fixed by an assumed volume for each oxide, which the added thickness mostly repeats.", "note": "This is one small glass. Its step scatters from glass to glass by 0.6 to 1.2 V, depending on the layer, so only the mean of many is a prediction. A state's shares are as our DFT code divides it among the atoms, and another division would give other shares.", "caution": "Some of these results are doubtful; see the notes after them.", "zero_of_the_shifts": "The blank only adds HfO₂ to HfO₂, which should shift nothing, yet its vacuum step lies 0.26 ± 0.05 V from that of the stack with no layer, for an unknown cause. So the zero of these shifts is unsure by about that much, and those from the blank were mostly more negative than the measured ones.", "threshold_shift_of_all_cells_V": {"mean": -0.396, "standard_error": 0.062, "cells": 128, "mean_from_the_stack_with_no_layer": -0.131}, "r2SCAN": {"vacuum_step_hafnia_less_silica_eV": -1.149, "slab_gap_eV": 3.329, "highest_filled_state_shares": {"O": 0.94, "Si": 0.0, "Hf": 0.04, "Dy": 0.01, "Sm": 0.02}, "lowest_empty_state_shares": {"O": 0.52, "Si": 0.03, "Hf": 0.4, "Dy": 0.03, "Sm": 0.02}, "threshold_shift_V": -0.08, "largest_force_left_eV_per_angstrom": 3.065, "dopants": {"Dy": {"effective_coordination_number": 5.28, "oxygen_bond_angstrom": 2.265, "share_of_its_oxygens_on_Si": 0.16, "share_of_its_oxygens_on_Hf": 0.88}, "Sm": {"effective_coordination_number": 4.85, "oxygen_bond_angstrom": 2.261, "share_of_its_oxygens_on_Si": 0.45, "share_of_its_oxygens_on_Hf": 0.45}}, "Si_O_Si_bridges": 44, "oxygens_on_one_Si": 7, "O_O_bonds": 0}, "structure_from_the_learned_potentials": {"cell_angstrom": [10.5, 10.5, 29.0], "elements": "O Si O O Si Si O O O O O Si O Si O Si O O Si O O O O Si Si O Si O Si O Si O O O Si Si O O Si O O O Si O Si O Si Si Si O O O Si Si O O O Si O O O O O O O Si O O O O O O O O O Hf Hf O O O O O O O O Hf O O O O O O O Hf O O O O O O Hf Hf O O O O Hf O Hf Hf O O O Hf Hf O O O O Hf O O O Hf O Hf O O O Hf Hf Hf O Hf O Hf O Hf Hf Hf Hf O O Hf Dy O O O Sm Dy O O O O Dy Dy O O Dy O Dy Sm O O", "tags": "10000011001001100010110110111100101010111001000100110000111000100000101021221112222212211222121221111221111112211112122111212222222222111122111111111111111111111111", "positions_angstrom": [[8.396, 9.328, 9.492], [5.124, 1.172, 6.083], [5.323, 3.706, 8.421], [8.865, 1.651, 5.786], [7.66, 2.62, 6.305], [10.136, 1.412, 6.756], [6.579, 3.376, 12.451], [3.539, 0.191, 10.58], [8.237, 4.099, 6.052], [4.528, 6.225, 8.427], [9.882, 8.484, 11.864], [8.641, 9.618, 7.913], [7.549, 8.554, 5.061], [3.831, 0.94, 12.011], [3.279, 2.46, 11.73], [0.167, 6.698, 8.447], [8.772, 8.165, 7.211], [3.753, 8.69, 8.888], [2.764, 9.927, 9.332], [9.89, 0.076, 7.634], [9.588, 4.227, 9.978], [5.428, 1.039, 12.428], [0.75, 8.021, 7.651], [9.624, 6.957, 11.322], [0.681, 9.467, 11.471], [2.434, 0.303, 7.946], [7.382, 8.431, 10.455], [8.057, 6.998, 10.964], [2.442, 3.475, 10.809], [3.329, 4.354, 9.816], [5.025, 7.752, 8.471], [9.002, 6.321, 5.242], [6.23, 1.887, 10.153], [10.246, 2.674, 7.784], [9.577, 1.478, 12.59], [6.013, 2.256, 8.618], [8.081, 1.252, 11.982], [3.163, 4.462, 7.023], [10.498, 3.261, 9.246], [1.643, 4.501, 11.764], [6.881, 9.166, 11.759], [3.552, 1.296, 5.702], [1.809, 5.321, 6.721], [9.617, 1.32, 14.178], [9.44, 5.14, 6.271], [1.423, 5.681, 8.274], [2.34, 0.419, 6.337], [0.27, 4.39, 12.607], [8.935, 7.883, 5.602], [7.305, 10.165, 7.188], [1.288, 9.549, 9.942], [0.72, 4.299, 14.198], [4.047, 4.688, 8.415], [1.264, 8.144, 6.102], [5.156, 1.198, 7.721], [0.493, 4.634, 6.001], [6.179, 7.937, 9.526], [6.628, 1.949, 11.737], [9.997, 3.027, 12.299], [9.471, 5.82, 7.748], [0.996, 1.225, 5.931], [10.416, 8.448, 5.198], [9.978, 5.816, 12.43], [2.024, 6.709, 5.855], [6.22, 2.295, 5.593], [6.49, 9.203, 6.14], [7.465, 2.416, 7.909], [5.609, 8.139, 6.995], [0.02, 6.938, 9.995], [2.268, 9.375, 5.814], [1.369, 2.676, 9.841], [5.518, 10.246, 5.405], [4.324, 5.107, 23.889], [10.412, 4.985, 20.142], [6.808, 10.356, 22.121], [8.283, 3.356, 23.508], [6.506, 5.483, 18.568], [0.358, 8.648, 20.356], [8.357, 6.381, 18.303], [1.558, 3.353, 22.122], [4.326, 8.605, 23.886], [6.806, 3.357, 22.126], [9.531, 3.365, 21.921], [4.326, 1.606, 23.886], [6.496, 5.603, 16.589], [5.694, 5.107, 22.416], [4.284, 10.358, 21.929], [4.78, 6.74, 18.101], [3.292, 0.401, 13.451], [1.559, 6.853, 22.125], [1.884, 1.601, 23.936], [9.578, 1.608, 23.874], [10.364, 6.346, 16.064], [0.445, 5.104, 22.408], [7.661, 3.78, 18.936], [7.138, 8.608, 23.937], [1.883, 5.101, 23.938], [0.336, 1.686, 20.32], [5.25, 0.421, 17.83], [5.492, 5.103, 20.308], [9.358, 9.774, 16.635], [0.448, 8.602, 22.405], [4.28, 6.858, 21.93], [3.105, 9.843, 16.325], [7.131, 6.436, 14.289], [5.682, 2.491, 15.725], [2.415, 0.615, 17.656], [2.264, 4.682, 16.844], [4.799, 10.324, 19.708], [0.449, 1.602, 22.405], [7.139, 1.605, 23.936], [2.973, 9.931, 19.218], [8.195, 8.345, 15.815], [9.984, 10.438, 19.714], [9.331, 3.083, 19.773], [1.884, 8.604, 23.936], [8.429, 1.078, 16.602], [6.808, 6.856, 22.126], [1.561, 10.354, 22.12], [1.52, 5.735, 15.353], [1.222, 6.602, 18.64], [8.422, 1.219, 19.429], [9.577, 5.109, 23.882], [8.354, 6.287, 16.028], [9.579, 8.605, 23.877], [8.284, 6.854, 23.509], [4.279, 3.362, 21.931], [9.531, 6.857, 21.92], [7.137, 5.106, 23.939], [3.029, 3.352, 23.515], [8.285, 10.355, 23.506], [5.696, 1.606, 22.414], [9.534, 10.357, 21.92], [3.031, 10.352, 23.512], [5.39, 1.726, 20.25], [4.237, 3.453, 19.879], [8.448, 4.25, 15.435], [1.417, 4.524, 18.693], [3.03, 6.852, 23.515], [5.697, 8.607, 22.414], [4.029, 3.505, 16.471], [0.237, 9.492, 15.386], [0.455, 0.324, 17.882], [9.98, 7.055, 19.45], [4.701, 0.458, 15.241], [2.867, 4.96, 19.998], [5.383, 8.551, 20.268], [1.827, 8.857, 12.37], [2.051, 9.234, 14.409], [9.813, 2.697, 15.777], [0.121, 0.469, 11.841], [2.975, 1.888, 16.081], [9.255, 8.885, 18.488], [4.352, 4.896, 15.09], [6.833, 1.931, 17.867], [4.826, 7.045, 15.87], [10.387, 3.325, 18.037], [2.794, 2.66, 18.645], [6.478, 4.261, 14.352], [5.229, 3.736, 18.105], [3.549, 7.109, 19.79], [7.249, 8.504, 13.721], [5.465, 8.923, 14.837], [2.742, 7.209, 15.022]]}, "structure_after_r2SCAN": {"cell_angstrom": [10.5, 10.5, 29.0], "elements": "O Si O O Si Si O O O O O Si O Si O Si O O Si O O O O Si Si O Si O Si O Si O O O Si Si O O Si O O O Si O Si O Si Si Si O O O Si Si O O O Si O O O O O O O Si O O O O O O O O O Hf Hf O O O O O O O O Hf O O O O O O O Hf O O O O O O Hf Hf O O O O Hf O Hf Hf O O O Hf Hf O O O O Hf O O O Hf O Hf O O O Hf Hf Hf O Hf O Hf O Hf Hf Hf Hf O O Hf Dy O O O Sm Dy O O O O Dy Dy O O Dy O Dy Sm O O", "tags": "10000011001001100010110110111100101010111001000100110000111000100000101021221112222212211222121221111221111112211112122111212222222222111122111111111111111111111111", "positions_angstrom": [[8.446, 9.319, 9.48], [5.124, 1.172, 6.083], [5.323, 3.706, 8.421], [8.865, 1.651, 5.786], [7.66, 2.62, 6.305], [10.136, 1.412, 6.756], [6.703, 3.538, 12.405], [3.632, 0.248, 10.557], [8.237, 4.099, 6.052], [4.528, 6.225, 8.427], [9.908, 8.597, 11.832], [8.641, 9.618, 7.913], [7.549, 8.554, 5.061], [3.925, 1.122, 11.918], [3.578, 2.64, 11.45], [0.167, 6.698, 8.447], [8.772, 8.165, 7.211], [3.753, 8.69, 8.888], [2.811, 9.972, 9.343], [9.89, 0.076, 7.634], [9.583, 4.01, 10.132], [5.518, 1.139, 12.433], [0.75, 8.021, 7.651], [9.612, 7.076, 11.324], [0.749, 9.525, 11.551], [2.434, 0.303, 7.946], [7.344, 8.435, 10.341], [8.047, 7.116, 11.018], [2.468, 3.528, 10.73], [3.246, 4.525, 9.78], [5.025, 7.752, 8.471], [9.002, 6.321, 5.242], [6.389, 1.934, 10.167], [10.246, 2.674, 7.784], [9.614, 1.492, 12.871], [6.013, 2.256, 8.618], [8.06, 1.2, 12.355], [3.163, 4.462, 7.023], [10.521, 3.181, 9.266], [1.583, 4.384, 11.761], [6.585, 9.364, 11.334], [3.552, 1.296, 5.702], [1.809, 5.321, 6.721], [9.801, 1.253, 14.481], [9.44, 5.14, 6.271], [1.423, 5.681, 8.274], [2.34, 0.419, 6.337], [0.246, 4.463, 12.654], [8.935, 7.883, 5.602], [7.305, 10.165, 7.188], [1.343, 9.667, 10.028], [0.766, 4.594, 14.195], [4.047, 4.688, 8.415], [1.264, 8.144, 6.102], [5.156, 1.198, 7.721], [0.493, 4.634, 6.001], [6.3, 7.745, 9.376], [6.716, 2.086, 11.772], [9.876, 3.09, 12.678], [9.471, 5.82, 7.748], [0.996, 1.225, 5.931], [10.416, 8.448, 5.198], [10.021, 5.904, 12.37], [2.024, 6.709, 5.855], [6.22, 2.295, 5.593], [6.49, 9.203, 6.14], [7.465, 2.416, 7.909], [5.609, 8.139, 6.995], [-0.019, 6.953, 9.985], [2.268, 9.375, 5.814], [1.439, 2.638, 9.795], [5.518, 10.246, 5.405], [4.046, 6.294, 23.553], [10.139, 6.18, 19.821], [6.53, 11.543, 21.786], [8.005, 4.544, 23.173], [6.33, 6.532, 18.167], [0.036, 9.829, 20.0], [8.157, 7.462, 17.812], [1.281, 4.54, 21.787], [4.048, 9.792, 23.55], [6.528, 4.545, 21.79], [9.253, 4.552, 21.585], [4.049, 2.793, 23.55], [6.403, 6.265, 16.215], [5.416, 6.294, 22.08], [4.006, 11.546, 21.593], [4.766, 7.812, 17.631], [3.2, 0.932, 13.327], [1.281, 8.04, 21.789], [1.606, 2.788, 23.6], [9.3, 2.796, 23.539], [10.202, 7.035, 15.346], [0.167, 6.291, 22.072], [7.398, 4.903, 18.732], [6.86, 9.795, 23.601], [1.605, 6.288, 23.602], [0.068, 2.843, 19.987], [5.09, 1.454, 17.55], [5.153, 6.358, 19.923], [9.137, 10.74, 16.257], [0.17, 9.79, 22.07], [4.002, 8.046, 21.595], [2.902, 10.864, 16.292], [6.81, 7.352, 14.018], [5.472, 3.399, 15.502], [2.046, 1.748, 17.42], [2.113, 5.717, 16.518], [4.501, 11.495, 19.418], [0.171, 2.79, 22.069], [6.861, 2.793, 23.6], [2.657, 11.206, 19.014], [8.122, 9.228, 15.392], [9.634, 11.614, 19.37], [9.106, 4.258, 19.48], [1.606, 9.792, 23.601], [8.099, 2.198, 16.344], [6.53, 8.043, 21.791], [1.283, 11.541, 21.784], [1.441, 6.487, 14.848], [0.717, 7.769, 18.096], [8.116, 2.423, 19.219], [9.299, 6.296, 23.546], [8.201, 7.146, 15.582], [9.301, 9.792, 23.541], [8.007, 8.042, 23.174], [4.001, 4.549, 21.595], [9.253, 8.044, 21.585], [6.859, 6.293, 23.603], [2.751, 4.539, 23.179], [8.007, 11.542, 23.171], [5.418, 2.793, 22.079], [9.256, 11.544, 21.585], [2.753, 11.54, 23.176], [5.117, 2.893, 19.922], [3.917, 4.58, 19.515], [8.304, 5.018, 14.986], [1.054, 5.825, 18.258], [2.753, 8.04, 23.179], [5.419, 9.794, 22.078], [3.801, 4.416, 16.14], [0.349, 9.695, 16.106], [0.056, 1.611, 17.52], [9.627, 8.267, 19.087], [4.514, 1.306, 15.272], [2.558, 6.112, 19.517], [5.138, 9.717, 19.937], [1.834, 8.884, 12.494], [1.834, 9.986, 14.483], [9.665, 3.532, 15.638], [0.175, 0.527, 12.083], [2.708, 2.841, 15.752], [8.784, 10.106, 18.211], [4.163, 5.646, 14.634], [6.596, 3.04, 17.637], [4.802, 7.775, 15.411], [10.09, 4.498, 17.679], [2.588, 3.648, 18.31], [6.334, 4.955, 14.041], [4.949, 4.818, 17.799], [3.622, 8.103, 19.413], [6.934, 9.629, 13.44], [5.206, 9.804, 14.722], [2.689, 7.982, 14.919]]}, "notes_on_the_results": {"known_limit": "Where our DFT code holds a lanthanide's 4f shell in the core, it uses pslibrary's PAW files with an added f projector. That projector was set by agreement with VASP, so a repeat in VASP isn't wholly independent. "}, "run_times": ["melt and quench of 2 cells with the learned potential PET-MAD, 64 runs (164 atoms): 2,102 to 5,793 s each on 4 vCPUs (AMD EPYC, Intel Xeon).", "r²SCAN relaxation in our DFT code, 128 runs (164 atoms): 162 to 1,256 s each on 16 vCPUs (AMD EPYC, Intel Xeon).", "HSE06 single point in our DFT code, 4 runs (164 atoms): 432 to 1,277 s each on 16 vCPUs (AMD EPYC, Intel Xeon)."]}